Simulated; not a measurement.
{"formula": "La2RhAuGa", "space_group": "P2_1/m", "property": "orbital make-up of the electronic states", "method": {"name": "r²SCAN, with Löwdin's projections of the states", "program": "our DFT code", "known_error": "In our tests on 61 crystals, our DFT code and VASP agreed within 0.05 eV on a centre and 1 point on a share nine times in ten, but another choice of orbitals often changes a share by 10 to 60% of itself, and typically moves a centre by 0.1 eV, or by 0.3 for an early metal's d and 0.7 for a metal's p."}, "notes": ["Our DFT code projects the states on free atoms' orbitals, made orthogonal by Löwdin's method, and our own script averages over energy, so counts and shares are approximate.", "A shell's centre is the mean energy of the middle 80% of its filled states, over all its element's atoms, and its marks are the means around their 10% and 90% points. Its count includes its share of the bonds, so a formally empty shell has one too.", "Energies are from the Fermi level, and states are counted down to −12 eV, or −17 for La 5d, Ga 4s and Ga 4p. A shell may have gaps between its marks, so its centre is a mean and needn't be a level. Weight in a distant band can pull a mark far out, and the centre too.", "Densities of states are of both spins, and are converged to about 5%, except beside narrow peaks and in dips. Those at the Fermi level are averaged over about 0.1 eV, so beside a steep edge they take in its tail.", "The rest of the states lies in shells that aren't named, such as most elements' outer s, or in no orbital, as between the atoms. Most metals' empty p shells aren't projected on, so their neighbours' counts and shares take in part of that weight.", "The d shell of La is wide enough to take in part of the neighbours' states, so its weight in the filled states and at the Fermi level can be too high.", "The f shell of La is empty in the free atom, so its count is mixed in from other states, and its weight in the filled states and at the Fermi level depends much on the projection.", "These states are calculated without spin–orbit coupling, which would split Au 5d."], "values": {"filled_shells": {"La 5d": {"electrons_per_atom": 2.1, "centre_eV": -2.29, "lower_mark_eV": -5.3, "upper_mark_eV": -0.3}, "La 4f": {"electrons_per_atom": 0.2, "centre_eV": -1.92, "lower_mark_eV": -4.3, "upper_mark_eV": -0.2}, "Rh 4d": {"electrons_per_atom": 8.3, "centre_eV": -2.6, "lower_mark_eV": -3.5, "upper_mark_eV": -1.5}, "Au 5d": {"electrons_per_atom": 9.5, "centre_eV": -4.92, "lower_mark_eV": -5.4, "upper_mark_eV": -4.2}, "Ga 4s": {"electrons_per_atom": 1.3, "centre_eV": -6.28, "lower_mark_eV": -8.2, "upper_mark_eV": -1.9}, "Ga 4p": {"electrons_per_atom": 2.1, "centre_eV": -2.63, "lower_mark_eV": -5.7, "upper_mark_eV": -0.3}}, "states_at_the_fermi_level_per_eV_per_atom": 0.75, "mean_states_per_eV_per_atom_in_ranges_from_the_fermi_level": {"−1.5 to 0 eV": 0.55, "−0.3 to 0 eV": 0.75, "0 to 0.3 eV": 0.72, "0 to 1.5 eV": 0.78}, "shares_at_the_fermi_level_percent": {"La 5d": 47, "Ga 4p": 21, "Rh 4d": 9, "La 4f": 6, "Au 5d": 2, "Ga 4s": 1, "the rest": 14}, "states_at_the_fermi_level_per_eV_per_atom_of_its_element": {"La 5d": 0.87, "La 4f": 0.11, "Rh 4d": 0.34, "Au 5d": 0.078, "Ga 4s": 0.044, "Ga 4p": 0.77}}, "structure": {"cell": {"a": 7.542, "b": 4.351, "c": 7.764, "beta": 109.08}, "sites": [["La", "2e", 0.1336, 0.25, 0.3595], ["La", "2e", 0.2805, 0.25, 0.9517], ["Rh", "2e", 0.8725, 0.25, 0.8958], ["Au", "2e", 0.6697, 0.25, 0.338], ["Ga", "2e", 0.5483, 0.25, 0.669]], "relaxed_in": "r²SCAN", "starting_structure": "a calculated one from the Alexandria database"}, "ground_state": {"method": "r²SCAN", "program": "our DFT code", "energy_above_hull_meV_per_atom": 80, "magnetic_order": "none"}, "notes_on_the_results": {"notes": ["Within 1.5 eV of the Fermi level the density of states, per eV and atom and averaged over about 0.1 eV, is highest (1.04) at +1.30 eV. Within 1.5 eV of the Fermi level it is lowest (0.41) at −1.05 eV."]}, "run_times": {"this_property": ["Our DFT code, r²SCAN single point with density of states (10 atoms, 200 k-points, 1,215-point k-mesh for the density of states): 40 s on 16 vCPUs (AMD EPYC)."]}}